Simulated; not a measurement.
{"formula": "YInBr4", "space_group": "C2/m", "property": "orbital make-up of the electronic states", "method": {"name": "r²SCAN+rVV10, with Löwdin's projections of the states", "program": "our DFT code", "known_error": "In our tests on 61 crystals, our DFT code and VASP agreed within 0.05 eV on a centre and 1 point on a share nine times in ten, but another choice of orbitals often changes a share by 10 to 60% of itself, and typically moves a centre by 0.1 eV, or by 0.3 for an early metal's d and 0.7 for a metal's p."}, "notes": ["Our DFT code projects the states on free atoms' orbitals, made orthogonal by Löwdin's method, and our own script averages over energy, so counts and shares are approximate.", "A shell's centre is the mean energy of the middle 80% of its filled states, over all its element's atoms, and its marks are the means around their 10% and 90% points. Its count includes its share of the bonds, so a formally empty shell has one too.", "Energies are from the valence-band top, and states are counted down to −17 eV. A shell may have gaps between its marks, so its centre is a mean and needn't be a level. Weight in a distant band can pull a mark far out, and the centre too.", "The shares of the highest filled and the lowest empty state are means over any states that are degenerate with them. Those within 0.3 eV can differ, since a flatter band nearby can outweigh that state.", "The rest of the states lies in shells that aren't named, such as most elements' outer s, or in no orbital, as between the atoms. Most metals' empty p shells aren't projected on, so their neighbours' counts and shares take in part of that weight.", "The d shell of Y is wide enough to take in part of the neighbours' states, so its weight in the filled states can be too high.", "These states are calculated without spin–orbit coupling, which would split Br 4p and In 5p.", "The remaining notes are on the crystal's structure and ground state.", "The gap of a halide in r²SCAN+rVV10 is typically 25 to 35% too narrow, by our tests."], "values": {"filled_shells": {"Y 4d": {"electrons_per_atom": 1.7, "centre_eV": null, "lower_mark_eV": null, "upper_mark_eV": -1.6}, "In 5s": {"electrons_per_atom": 1.9, "centre_eV": -2.29, "lower_mark_eV": -4.4, "upper_mark_eV": -0.2}, "In 5p": {"electrons_per_atom": 0.8, "centre_eV": null, "lower_mark_eV": null, "upper_mark_eV": -1.9}, "Br 4p": {"electrons_per_atom": 5.4, "centre_eV": -2.6, "lower_mark_eV": -4.0, "upper_mark_eV": -1.4}}, "shares_within_0.3_eV_of_the_valence_band_top_percent": {"Br 4p": 53, "In 5s": 43, "Y 4d": 3, "the rest": 1}, "shares_within_0.3_eV_of_the_conduction_band_bottom_percent": {"Y 4d": 85, "Br 4p": 6, "the rest": 8}, "shares_of_the_highest_filled_state_percent": {"Br 4p": 61, "In 5s": 38, "the rest": 1}, "shares_of_the_lowest_empty_state_percent": {"Y 4d": 86, "Br 4p": 4, "In 5p": 1, "the rest": 9}}, "structure": {"cell": {"a": 12.427, "b": 4.182, "c": 8.255, "beta": 104.98}, "sites": [["Y", "2a", 0, 0, 0], ["In", "2d", 0, 0.5, 0.5], ["Br", "4i", 0.1359, 0, 0.3209], ["Br", "4i", 0.3747, 0, 0.0943]], "relaxed_in": "r²SCAN+rVV10", "starting_structure": "a calculated one from the Alexandria database"}, "ground_state": {"method": "r²SCAN+rVV10", "program": "our DFT code", "energy_above_hull_meV_per_atom": 53, "magnetic_order": "none"}, "notes_on_the_results": {"notes": ["Part of Y 4d lies far down, among the s bands, which pull its lower mark down to −13.8 eV, and can pull its centre too, which comes out at −4.10 eV, so neither is given as a value.", "Part of In 5p lies far down, among the s bands, which pull its lower mark down to −14.5 eV, and can pull its centre too, which comes out at −4.50 eV, so neither is given as a value."]}, "run_times": {"this_property": ["Our DFT code, r²SCAN+rVV10 single point with density of states (6 atoms, 196 k-points, 1,372-point k-mesh for the density of states): 28 s on 16 vCPUs (Intel Xeon)."]}}